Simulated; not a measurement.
{"formula": "GaAlAsP", "space_group": "R3m", "property": "vacancy", "of": {"defect": "Al vacancy", "charge": 0}, "method": {"name": "r²SCAN supercell, relaxed in a fixed cell", "program": "dft", "known_error": "In 25 pure metals the vacancy's energy was 0.3 eV from the measured one on average and up to 1.1 eV off, and five vacancies other than O's in compounds with a gap were 0.2 to 1.1 eV too low; no alloy or metallic compound was checked, and of magnetic compounds only two oxides, whose O vacancies were 0.3 and 0.9 eV too high."}, "notes": ["It is in a supercell of 64 atoms that repeats every 11.1 Å.", "In the compound the chemical potential of Al is at most its element's, and wherever it is lower, the vacancy costs less by as much.", "Only the neutral defect was calculated, though in a crystal with a gap a charged one may cost less.", "The remaining notes are on the crystal's structure and ground state.", "The gap in r²SCAN is typically 20 to 30% too narrow, by our tests."], "caution": "Some of these results are doubtful; see the notes after them.", "structure": {"cell": {"a": 3.937, "c": 19.294}, "sites": [["Ga", "3a", 0, 0, 0], ["Al", "3a", 0, 0, 0.4957], ["As", "3a", 0, 0, 0.8729], ["P", "3a", 0, 0, 0.3728]], "relaxed_in": "r²SCAN", "starting_structure": "a calculated one from the Alexandria database"}, "values": {"formation_energy_with_its_atom_put_in_its_element_eV": 4.62, "the_same_with_no_atom_moved_eV": 4.87, "element_as": "fcc Al (space group Fm-3m)", "change_of_net_moment_muB": 2.8}, "ground_state": {"method": "r²SCAN", "program": "dft", "energy_above_hull_meV_per_atom": 32, "magnetic_order": "none"}, "notes_on_the_results": {"notes": ["The energy with no atom moved is rough, since it adds the gain by relaxing as found on the relaxation's coarser k-points.", "Relaxing moves the nearest atoms: 1 P by 0.03 Å inwards; 3 As by 0.23 Å inwards.", "The crystal's gap in r²SCAN is 1.69 eV, and the vacancy leaves 3.0 empty states in it, about 0.4 eV above the valence band (from −0.3 to 0.6 eV in this cell).", "The final run's finer k-points raised the vacancy's energy by 0.19 eV, which is included. A learned potential (PET-OMat) gave DFT its first guess, and found no other low minimum by pushing the atoms around this vacancy. Four further starting structures for DFT had a new bond between two of the vacancy's anions, or one anion moved into the empty site. Those gave no clearly lower form. Also relaxed: the same site from a starting structure with an anion in the empty site, 0.40 eV higher (its largest move is As's 2.24 Å, its shortest new contact is As–P at 2.39 Å and its highest filled level lies about 0.8 eV above the valence band); the same site from a starting structure with an anion in the empty site, 0.77 eV higher (its largest move is P's 2.33 Å, its shortest new contact is As–P at 2.36 Å and its highest filled level lies about 0.8 eV above the valence band)."]}, "run_times": {"this_property": ["The learned potential PET-OMat, relaxations of a supercell with a vacancy (63 atoms, 1 defect position): 29 s on 16 vCPUs (AMD EPYC).", "r²SCAN relaxation in a fixed cell, 9 runs (4 k-points): from 34 s (63 atoms, spin-polarised, 5 steps) to 6.8 min (63 atoms, 9 steps) on 4 vCPUs, summing to 15 min.", "r²SCAN relaxation in a fixed cell (63 atoms, 4 k-points, spin-polarised, 5 steps): 46 s on 16 vCPUs (AMD EPYC).", "r²SCAN relaxation in a fixed cell (63 atoms, 4 k-points, spin-polarised, 7 steps): 6 s on one H100 GPU.", "r²SCAN single point, 14 runs: from 7 s (4 atoms, 432 k-points) to 3.2 min (63 atoms, 4 k-points, spin-polarised) on 4 vCPUs, summing to 20 min.", "r²SCAN single point (63 atoms, 3×3×3 k-mesh, spin-polarised): 69 s on 16 vCPUs (AMD EPYC).", "r²SCAN single point (4 atoms, 64 k-points): 3 s on 4 vCPUs (Intel Xeon 6975P-C).", "Together these used 2.9 vCPU-hours and 6 s of an H100.", "Its runs, timed or not, include those on the perfect crystal, but not any shared ones behind its element's energy."]}}